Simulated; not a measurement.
{"formula": "HfIrZnAl", "space_group": "F-43m", "property": "spin–orbit splittings at the band edges", "method": {"name": "r²SCAN with spin–orbit coupling", "program": "dft", "known_error": "In our tests on 11 semiconductors with no atom heavier than tellurium, r²SCAN's split-off energies were typically 5% under the measured ones (in Carrier and Wei, arXiv:cond-mat/0403409), while its gaps are usually too narrow, and its spin splittings have had only one test against measurement (Sakano et al., arXiv:1205.3005)."}, "notes": ["The bands, and so the gap, were made self-consistent with spin–orbit coupling, with no atom moved.", "Coordinates of k are in the reciprocal axes of the conventional cell.", "The remaining notes are on the crystal's structure and ground state.", "In an intermetallic compound, boride, carbide or silicide of a transition metal, the gap in r²SCAN can be too wide as well as too narrow."], "caution": "Some of these results are doubtful; see the notes after them.", "structure": {"cell": {"a": 6.303}, "sites": [["Hf", "4a", 0, 0, 0], ["Ir", "4c", 0.25, 0.25, 0.25], ["Zn", "4d", 0.75, 0.75, 0.75], ["Al", "4b", 0.5, 0.5, 0.5]], "relaxed_in": "r²SCAN", "starting_structure": "a calculated one from the Alexandria database"}, "values": {"r²SCAN_gap_without_the_coupling_eV": 0.12, "r²SCAN_gap_with_the_coupling_eV": 0.14, "valence_top_at": "near k = (0.49, 0.49, 0.49)", "conduction_bottom_at": "near k = (0.99, 0.01, 0.01)", "valence_spin_splitting_meV": 11, "valence_spin_splitting_coefficient_α_eV_Å": 0.22, "conduction_spin_splitting_meV": 6, "conduction_spin_splitting_coefficient_α_eV_Å": 0.15}, "ground_state": {"method": "r²SCAN", "program": "dft", "energy_above_hull_meV_per_atom": 76, "magnetic_order": "none"}, "notes_on_the_results": {"notes": ["r²SCAN's gap with the coupling, 0.14 eV, is well under HSE06's with spin–orbit coupling, 0.43, which can make the spin splittings many times too large.", "Without the coupling, neither edge is a threefold level that lies clear of the other bands, so no split-off energy is given.", "Spins at the valence edge: the band's two branches lie 11 meV apart. The edge lies 0.024 Å⁻¹ from L, where time reversal makes them meet, and 3.2 meV higher than the band there. Near L they part by 2αk, with a linear coefficient α of 0.22 eV Å along [1 1 1] and next to nothing across it. The two branches carry next to no spin.", "Spins at the conduction edge: the band's two branches lie 5.7 meV apart. The edge lies 0.024 Å⁻¹ from X, where time reversal makes them meet, and under 1 meV lower than the band there. Near X they part by 2αk, with a linear coefficient α of 0.15 eV Å across [1 0 0] and next to nothing along it. The spins turn the opposite way to k as k goes round the point, in Dresselhaus's pattern. Their component along any one axis makes up at most 50% of their squared length, with each direction of k weighted by its splitting squared. The points that are equivalent to it, or nearly, have other axes, and over them all the share is 33%. Rashba's pattern makes up 0% of the spins' squared length, with the same weights."]}, "run_times": {"this_property": ["r²SCAN+SOC single point with band energies (4 atoms, 6×6×6 k-mesh, with a search for the band edges over many further k-points): 9 s on 4 vCPUs (AMD EPYC)."]}}